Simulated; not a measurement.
{"formula": "BaHgSe2", "space_group": "Pmc2_1", "property": "relaxed structure and ground state", "method": {"name": "r²SCAN+rVV10", "program": "dft", "spin_orbit_shift_from": {"band gap": "r²SCAN+rVV10+SOC", "formation energy": "r²SCAN+rVV10+SOC"}, "in_general": "The crystal is relaxed with density functional theory in a plane-wave PAW code, using r²SCAN+rVV10, with spin. That is r²SCAN, a meta-GGA functional, with the nonlocal rVV10 term for dispersion forces. DFT starts from a learned potential's guess (PET-MAD or PET-OMat) where that lies near the starting structure, and from the starting structure too where the guess goes far. A few collinear magnetic orders are tried wherever a moment survives, and the relaxation keeps the starting symmetry unless such an order lowers it. All this is at 0 K, for perfectly ordered crystals, without zero-point energy, spin–orbit coupling or a Hubbard U."}, "structure": {"cell": {"a": 4.374, "b": 14.906, "c": 7.608}, "sites": [["Ba", "2a", 0, 0.1012, 0], ["Ba", "2a", 0, 0.3916, 0.3201], ["Hg", "2b", 0.5, 0.1433, 0.5066], ["Hg", "2b", 0.5, 0.3515, 0.8395], ["Se", "2a", 0, 0.2263, 0.621], ["Se", "2b", 0.5, 0.0164, 0.2755], ["Se", "2b", 0.5, 0.2603, 0.1116], ["Se", "2b", 0.5, 0.4701, 0.6113]], "relaxed_in": "r²SCAN+rVV10", "starting_structure": "a measured one from the Crystallography Open Database", "before_relaxation": {"space_group": "Pmc2_1", "cell": {"a": 4.358, "b": 14.881, "c": 7.59}, "sites": [["Ba", "2a", 0, 0.1017, 0], ["Ba", "2a", 0, 0.3917, 0.322], ["Hg", "2b", 0.5, 0.1423, 0.5058], ["Hg", "2b", 0.5, 0.3504, 0.8371], ["Se", "2a", 0, 0.2247, 0.6183], ["Se", "2b", 0.5, 0.0166, 0.2766], ["Se", "2b", 0.5, 0.2608, 0.1106], ["Se", "2b", 0.5, 0.4703, 0.612]]}}, "values": {"volume_Å3_per_atom": 31.01, "density_g_per_cm3": 6.64, "formation_energy_eV_per_atom": -1.364, "cohesive_energy_eV_per_atom": 3.46, "band_gap_eV": 1.16, "least_direct_gap_eV": 1.2, "formation_energy_with_spin_orbit_eV_per_atom": -1.37, "band_gap_with_spin_orbit_eV": 1.08, "magnetic_order": "none"}, "measured": ["Measured at 153 K: a = 4.358 Å, b = 14.881 Å and c = 7.590 Å (Li et al., Journal of the American Chemical Society, 2016; COD 4125072). The relaxed volume is 0.8% larger. In the measured cell, the relaxed fractional coordinates put every atom within 0.03 Å of its measured place."], "notes_on_the_results": {"notes": ["Relaxed BaHgSe₂: space group Pmc2_1, 16 atoms in the primitive cell, 31.01 Å³ per atom, 6.64 g/cm³", "Neighbours: Ba1 has 7 Se (4 at 3.28, 2 at 3.34 and 1 at 3.43 Å). Ba2 has 7 Se at 3.33 to 3.40 Å. Hg1 has 4 Se (1 at 2.58, 2 at 2.66 and 1 at 3.14 Å) [HgSe₄, with angles of 84, 98, 111 and 124°; 1 more Se at 3.47 Å]. Hg2 has 5 Se (2 at 2.48, 2 at 3.32 and 1 at 3.37 Å, the nearest two 168° apart). Se1 has 4 Hg (2 at 2.66 and 2 at 3.32 Å, the nearest two 111° apart) and 2 Ba at 3.36 and 3.43 Å. Se2 and Se4 have 2 Hg (1 at 2.48 to 2.58 and 1 at 3.14 to 3.37 Å) and 4 Ba at 3.28 to 3.40 Å. Se3 has 1 Hg at 2.48 Å and 4 Ba at 3.34 Å.", "Formation energy: −1.364 eV per atom, from bcc Ba (space group Im-3m), solid Hg (space group R-3m) and trigonal Se (space group P3_121).", "Magnetism: no moments survive from a start with parallel spins.", "Band gap (r²SCAN+rVV10): 1.16 eV, indirect, from a point near k = (0.05, 0, 0) to the zone-boundary point k = (0, 0.5, 0). At their nearest, the two edges' k-points lie 0.22 Å⁻¹ apart. The least direct gap is 1.20 eV, at the zone-boundary point k = (0, 0.5, 0). Here k is in the reciprocal axes of the conventional cell.", "Band gap in r²SCAN+rVV10, with spin–orbit coupling: 1.08 eV, against 1.16 eV without it. With it the least direct gap is 1.13 eV.", "In r²SCAN+rVV10 the coupling lowers the formation energy by 0.006 eV per atom, to −1.370."]}, "run_times": {"this_calculation": ["r²SCAN+rVV10 single point, 2 runs (16 atoms): 21 s (12 k-points) and 39 s (24 k-points, spin-polarised) on 4 vCPUs (AMD EPYC).", "r²SCAN+rVV10 single point (16 atoms, 80 k-points): 28 s on 16 vCPUs (Intel Xeon).", "r²SCAN+rVV10 relaxation (16 atoms, 24 k-points, 6 steps): 22 s on 16 vCPUs (Intel Xeon).", "r²SCAN+rVV10 single point with band energies (16 atoms, 24 k-points, bands at 44 k-points): 23 s on 16 vCPUs (Intel Xeon).", "r²SCAN+rVV10 single point with band energies, 2 runs (16 atoms, 24 k-points): 22 s (bands at 8 k-points) and 46 s (bands at 7 k-points) on 4 vCPUs.", "r²SCAN+rVV10+SOC single point with band energies (16 atoms, 12 k-points, bands at 12 k-points): 89 s on 16 vCPUs (Intel Xeon).", "Together these used 52 vCPU-minutes."]}}